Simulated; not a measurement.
{"formula": "NaNb13O33", "space_group": "C2/m", "property": "effective masses", "method": {"name": "r²SCAN without spin–orbit coupling or phonons, as the bare bands' conductivity masses, averaged over each edge's carriers at 300 K", "program": "The DFT code and BoltzTraP2 26.3.1", "known_error": "We have no test on bands as narrow as its holes', whose masses depend strongly on the functional, and whose real carriers often hop as small polarons, while in our tests the electrons' masses of 12 semiconductors were 8% off HSE06's."}, "notes": ["A carrier's mass is the harmonic mean over directions.", "The distance to the next band is the least at one k-point, among the states within 0.1 eV of the edge.", "A density-of-states mass gives the effective density of states at 300 K, and can lie under the conductivity mass where a band isn't parabolic.", "Values are capped at 50 mₑ. A heavier mass is only rough, and the interpolation's noise can make it far too light.", "Coordinates of k are in the reciprocal axes of the conventional cell.", "The remaining notes are on the crystal's structure and ground state.", "The gap in r²SCAN is typically 20 to 30% too narrow, by our tests."], "values": {"electron_mass_mₑ": 0.97, "electron_masses_by_direction_mₑ": {"along b": 0.46, "along c": 1.1, "normal to the bc plane": "over 50"}, "electron_density_of_states_mass_mₑ": 1.6, "effective_density_of_conduction_states_at_300_K_per_cm3": 5e+19, "conduction_bottom_at": "zone-boundary point k = (1, 0, 0)", "distance_to_the_next_conduction_band_eV": 0.09, "hole_mass_mₑ": 7.6, "hole_masses_by_direction_mₑ": {"along b": 2.5, "along c": "over 50", "normal to the bc plane": "over 50"}, "hole_density_of_states_mass_mₑ": 6.6, "effective_density_of_valence_states_at_300_K_per_cm3": 4.3e+20, "valence_top_at": "zone-boundary point k = (0.5, 0.5, 0)", "distance_to_the_next_valence_band_eV": 0.29}, "structure": {"cell": {"a": 22.539, "b": 3.815, "c": 15.443, "beta": 91.57}, "sites": [["Na", "2a", 0, 0, 0], ["Nb", "2d", 0, 0.5, 0.5], ["Nb", "4i", 0.208, 0, 0.1262], ["Nb", "4i", 0.2756, 0, 0.3627], ["Nb", "4i", 0.3445, 0, 0.5948], ["Nb", "4i", 0.3634, 0, 0.0313], ["Nb", "4i", 0.4129, 0, 0.8237], ["Nb", "4i", 0.4299, 0, 0.2711], ["O", "2c", 0, 0, 0.5], ["O", "4i", 0.0706, 0, 0.747], ["O", "4i", 0.1102, 0, 0.1636], ["O", "4i", 0.1527, 0, 0.9971], ["O", "4i", 0.1798, 0, 0.4004], ["O", "4i", 0.233, 0, 0.2359], ["O", "4i", 0.249, 0, 0.6375], ["O", "4i", 0.2775, 0, 0.0691], ["O", "4i", 0.3047, 0, 0.4736], ["O", "4i", 0.3181, 0, 0.8884], ["O", "4i", 0.3469, 0, 0.3053], ["O", "4i", 0.371, 0, 0.7127], ["O", "4i", 0.4009, 0, 0.1331], ["O", "4i", 0.4178, 0, 0.5482], ["O", "4i", 0.4311, 0, 0.9543], ["O", "4i", 0.4653, 0, 0.3799], ["O", "4i", 0.488, 0, 0.7906]], "relaxed_in": "r²SCAN", "starting_structure": "a calculated one from the Materials Project"}, "ground_state": {"method": "r²SCAN", "program": "dft", "energy_above_hull_meV_per_atom": 8, "magnetic_order": "none"}, "notes_on_the_results": {"notes": ["Electrons, whose edge lies at the zone-boundary point k = (1, 0, 0): 0.46 mₑ along b, 1.12 along c and 69 normal to the bc plane, with a harmonic mean of 0.97. Their density-of-states mass, with all bands and valleys, is 1.58 mₑ. At the edge's own wavevector, the next band lies 0.19 eV higher. Among the states within 0.1 eV of the edge, that vertical distance falls to about 0.09 eV.", "Holes, whose edge lies at the zone-boundary point k = (0.5, 0.5, 0): 2.55 mₑ along b, 6500 along c and over 28000 normal to the bc plane, with a harmonic mean of 7.65. Their density-of-states mass, with all bands and valleys, is 6.62 mₑ. At the edge's own wavevector, the next band lies 0.31 eV lower. Among the states within 0.1 eV of the edge, that vertical distance falls to about 0.29 eV."]}, "run_times": {"this_property": ["r²SCAN single point with band energies, 6 runs (47 atoms, 20 k-points): from 7 s (bands at 1 k-point) to 2.5 min (bands at 320 k-points) on 16 vCPUs (AMD EPYC), summing to 8.2 min.", "BoltzTraP2, band interpolation and Boltzmann transport (47 atoms, 6 bands, 371 irreducible k-points): 5 s on 4 vCPUs (AMD EPYC).", "Together these used 2.2 vCPU-hours."]}}